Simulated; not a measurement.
{"formula": "Sc2ZrCu4Si4", "space_group": "Immm", "property": "plasma frequency and Fermi velocity", "method": {"name": "r²SCAN", "program": "The DFT code and BoltzTraP2 26.3.1", "known_error": "In our tests on 28 metals, its plasma frequencies missed the measured ones by 13% in the median and were mostly too high, most of all in the magnets Fe and FeSn, at 1.7 and 2.6 times the measured."}, "notes": ["BoltzTraP2 interpolated the bands from 210 irreducible k-points. The sums over the Fermi surface are at 300 K, without spin–orbit coupling. The plasma frequency is Drude's, unscreened. All electrons are taken to have one mean free path λ, which isn't calculated. Correlations that make electrons heavier are left out."], "structure": {"cell": {"a": 3.942, "b": 6.375, "c": 12.977}, "sites": [["Sc", "4i", 0, 0, 0.3738], ["Zr", "2b", 0, 0.5, 0.5], ["Cu", "8l", 0, 0.1931, 0.1712], ["Si", "4g", 0, 0.3117, 0], ["Si", "4j", 0.5, 0, 0.2169]], "relaxed_in": "r²SCAN", "starting_structure": "a calculated one from the Open Quantum Materials Database"}, "values": {"plasma_frequency_eV": 2.98, "rms_fermi_velocity_1e5_m_per_s": 4.06, "resistivity_times_mean_free_path_1e-16_ohm_m2": 25.9, "lowest_plasma_frequency_eV": 2.82, "highest_plasma_frequency_eV": 3.18, "resistivity_times_mean_free_path_along_best_axis_1e-16_ohm_m2": 24.4, "resistivity_times_mean_free_path_along_worst_axis_1e-16_ohm_m2": 28.7}, "ground_state": {"method": "r²SCAN", "program": "dft", "energy_above_hull_meV_per_atom": 0, "magnetic_order": "none"}, "notes_on_the_results": {"notes": ["The plasma frequency is 3.18 eV along b, 2.92 along a and 2.82 along c, with a root mean square of 2.98. On their own k-mesh, these sums have 0.30 states per eV and atom at the Fermi level.", "The resistivity times λ is 24.4 × 10⁻¹⁶ Ω m² along b, 25.1 along c and 28.7 along a, with a harmonic mean of 25.9."]}, "run_times": {"this_property": ["r²SCAN single point with band energies, 3 runs (11 atoms, 288 k-points): from 13 s (bands at 93 k-points) to 19 s (bands at 320 k-points) on 16 vCPUs (AMD EPYC), summing to 45 s.", "BoltzTraP2, band interpolation and Boltzmann transport, 2 runs (11 atoms, 4 bands): 4 s (93 irreducible k-points) and 4 s (210 irreducible k-points) on 4 vCPUs (Intel Xeon).", "Together these used 13 vCPU-minutes."]}}